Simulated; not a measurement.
{"formula": "C10H15N3O4", "space_group": "Pc", "property": "band gap", "method": {"name": "HSE06, without phonons or spin–orbit coupling, but for the values that name the coupling", "program": "dft", "known_error": ""}, "notes": ["HSE06's band edges were sought on its k-mesh, at points where the ground state's bands lie at or near their edges, and where its own levels pointed to a narrower gap. So a place that symmetry doesn't fix is usually taken from those bands, and is only rough.", "Coordinates of k are in the reciprocal axes of the conventional cell."], "values": {"band_gap_eV": 2.61, "gap_type": "indirect", "valence_top_at": "zone-boundary point k = (0, 0.5, 0)", "conduction_bottom_at": "zone-boundary point k = (0.5, 0.5, 0)", "least_direct_gap_eV": 2.83, "least_direct_gap_at": "near k = (0.22, 0.44, −0.11)", "band_gap_with_spin_orbit_eV": 2.61}, "structure": {"cell": {"a": 5.58, "b": 10.8, "c": 9.429, "beta": 102.55}, "sites": [["C", "2a", 0, 0.0105, 0], ["C", "2a", 0.0192, 0.3352, 0.7367], ["C", "2a", 0.0259, 0.1407, 0.991], ["C", "2a", 0.2082, 0.313, 0.8777], ["C", "2a", 0.4056, 0.351, 0.4532], ["C", "2a", 0.5479, 0.4167, 0.3563], ["C", "2a", 0.6977, 0.0391, 0.1429], ["C", "2a", 0.7164, 0.1679, 0.1331], ["C", "2a", 0.8369, 0.0391, 0.5735], ["C", "2a", 0.8758, 0.2181, 0.0566], ["H", "2a", 0.0759, 0.2864, 0.6481], ["H", "2a", 0.1101, 0.0487, 0.4463], ["H", "2a", 0.1585, 0.4892, 0.2027], ["H", "2a", 0.1806, 0.3752, 0.964], ["H", "2a", 0.208, 0.3545, 0.4094], ["H", "2a", 0.2845, 0.1242, 0.8702], ["H", "2a", 0.3937, 0.3292, 0.8617], ["H", "2a", 0.4499, 0.3899, 0.5626], ["H", "2a", 0.4602, 0.2535, 0.4599], ["H", "2a", 0.601, 0.2269, 0.1826], ["H", "2a", 0.8116, 0.1379, 0.5781], ["H", "2a", 0.8407, 0.2993, 0.7469], ["H", "2a", 0.8831, 0.3176, 0.0451], ["H", "2a", 0.8839, 0.4713, 0.5909], ["H", "2a", 0.896, 0.5109, 0.7697], ["O", "2a", 0.4178, 0.055, 0.2881], ["O", "2a", 0.4483, 0.4383, 0.2258], ["O", "2a", 0.5118, 0.1283, 0.7228], ["O", "2a", 0.7701, 0.4451, 0.4112], ["N", "2a", 0.1931, 0.1856, 0.9208], ["N", "2a", 0.5342, 0.0133, 0.7214], ["N", "2a", 0.988, 0.4676, 0.6973]], "relaxed_in": "r²SCAN+rVV10", "starting_structure": "a measured one from the Crystallography Open Database"}, "ground_state": {"method": "r²SCAN+rVV10", "program": "dft", "energy_above_hull_meV_per_atom": 239, "band_gap_eV": 1.95, "magnetic_order": "none"}, "notes_on_the_results": {"notes": ["Spin–orbit coupling doesn't change the gap in r²SCAN on this structure, and so is taken not to change HSE06's.", "The remaining notes are on the crystal's structure and ground state.", "Its volume ends 7% smaller than in the measured structure from which it began. The calculation leaves out thermal and zero-point expansion."]}, "run_times": {"this_property": ["HSE06 single point with band energies (64 atoms, 20 k-points, bands at 7 k-points): 55 s on 32 vCPUs (Intel Xeon).", "r²SCAN single point, 2 runs (64 atoms): 10 s (20 k-points) and 35 s (84 k-points) on 16 vCPUs.", "r²SCAN single point with band energies, 3 runs (64 atoms, 20 k-points): from 16 s (bands at 17 k-points) to 31 s (bands at 73 k-points) on 16 vCPUs (AMD EPYC), summing to 69 s.", "r²SCAN+SOC single point with band energies (64 atoms, 20 k-points, with a search for the band edges over many further k-points): 2.5 min on 16 vCPUs (AMD EPYC).", "Together these used 1.7 vCPU-hours.", "Of these, the runs added for a study of the band edges with spin–orbit coupling (methods run: r²SCAN, r²SCAN+SOC) used 71 vCPU-minutes.", "A calculation may also rest on runs that weren't added for it."]}}